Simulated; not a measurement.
{"material": "monolayer MoSi₂N₄ on Y(0001)", "family": "contacts to monolayer semiconductors", "design": {"channel": "MoSi2N4", "contact": "Y", "face": null}, "system": "monolayer MoSi₂N₄ on Y(0001)", "channel": "MoSi₂N₄", "contact": "Y", "contact_structure": "hcp", "contact_face": "(0001)", "method": "One unstrained sheet on a slab of the contact, relaxed in r²SCAN+rVV10 by our DFT code, with 0.1 eV of Gaussian smearing, from a structure that the learned potential PET-MAD had chosen and relaxed. The free sheet's HSE06 band edges, with spin–orbit shifts from r²SCAN in VASP, are placed by the electrostatic potential at the sheet's innermost atoms. The values are the cells' weighted mean.", "check_against_measurements": {"summary": "Against published spectra of 18 monolayers on clean conductors (such as those of Bruix et al.), hole barriers were 0.20 eV off (root mean square, and 0.64 at worst), and the change from one channel to another 0.13 eV off, while three monolayer transistors' electron barriers (Xing et al. and Liu et al.) were 0.16 to 0.63 eV under the calculated ones. The change from one contact to another is much less sure: in those spectra it was 0.23 eV off, no better than predicting no change (0.20), and in devices, mostly of thicker flakes that were calculated as one sheet, it was 0.34 eV off against 0.42, a gain that rests on one laboratory's series, with only 5 of 14 large calculated changes measured at half their size or more. One more measured contact gave no result, as its relaxation didn't settle. A later comparison, with one spectrum each of MoSSe, WSSe, PtTe₂, phosphorene, arsenene and PbI₂ (such as that of Sakano et al.), was worse: their hole barriers were 0.38 eV off (0.73 for phosphorene), and a change of channel 0.41 eV, against 0.73 for predicting none. Beyond those, only the dichalcogenides of Mo and W, PtSe₂, InSe and GaSe were compared. The other properties, the metallic compounds and most of the other contacts weren't.", "properties": {"electron barrier": {"bar": "missed, with an error of 0.23 eV in a change of contact in spectra, against 0.20 for predicting no change, though it met the bar in devices and, over all the spectra, for a change of channel", "least_change_taken_as_resolved": "0.45 eV"}, "hole barrier": {"bar": "missed, with an error of 0.23 eV in a change of contact in spectra, against 0.20 for predicting no change, though it met the bar in devices and, over all the spectra, for a change of channel", "least_change_taken_as_resolved": "0.45 eV"}}, "failed": {"a barrier's change between two contacts, against spectra": "an error in a change of 0.23 eV, against a bar of 0.40 and 0.20 for predicting no change, though it beat that against devices"}}, "limits": "This is an ideal, clean and static contact to an undoped sheet, unlike a metal that is evaporated straight onto one. The free sheet's edges are moved rigidly, which leaves out the contact's screening of the gap and the mixing of their states. Barriers read from transistors can be far lower. Only pure Fe, Co and Ni have spin, and no charge density wave is looked for, though a contact's free top layer can relax into one. The sheet can shift one thin slab's work function by up to about 0.3 eV.", "caution": "Some of these results are doubtful; see the notes after them.", "definitions": "The electron barrier is the sheet's conduction edge less the Fermi level, and the hole barrier the Fermi level less its valence edge. The spacing is between the two facing planes of atoms. The work of separation parts the two without letting either relax.", "free_sheet": {"structure": "MoSi₂N₄ type (α₁)", "lattice_A": [2.889, 2.889], "ionisation_energy_eV": 5.873, "electron_affinity_eV": 3.496}, "values": {"electron_barrier_eV": -0.13, "hole_barrier_eV": 2.507, "work_function_of_slab_underside_eV": 3.168, "vacuum_level_change_on_adding_sheet_eV": 0.132, "rigid_work_of_separation_J_per_m2": 0.773, "spacing_between_outer_planes_A": 2.509}, "cells": [{"contact_thickness": "4 planes", "contact_strains": [0.0419, 0.0419], "area_A2": 50.61, "weight": 0.5, "values": {"electron_barrier_eV": -0.126, "hole_barrier_eV": 2.503, "work_function_of_slab_underside_eV": 3.149, "vacuum_level_change_on_adding_sheet_eV": 0.154, "rigid_work_of_separation_J_per_m2": 0.753, "spacing_between_outer_planes_A": 2.508}, "largest_force_eV_per_A": 0.034, "structure_from_learned_potential": {"cell_A": [[-1.445, 7.507, 0.0], [-5.779, -5.004, 0.0], [0.0, 0.0, 31.719]], "symbols": ["Mo", "N", "Si", "N", "N", "Si", "N", "Mo", "N", "Si", "N", "N", "Si", "N", "Mo", "N", "Si", "N", "N", "Si", "N", "Mo", "N", "Si", "N", "N", "Si", "N", "Mo", "N", "Si", "N", "N", "Si", "N", "Mo", "N", "Si", "N", "N", "Si", "N", "Mo", "N", "Si", "N", "N", "Si", "N", "Y", "Y", "Y", "Y", "Y", "Y", "Y", "Y", "Y", "Y", "Y", "Y", "Y", "Y", "Y", "Y"], "positions_A": [[-7.445, 0.182, 21.229], [-7.449, 1.854, 22.481], [-7.446, 1.852, 24.218], [-6.001, 1.019, 24.719], [-7.454, 1.845, 19.959], [-7.456, 1.836, 18.293], [-6.007, 1.025, 17.672], [-8.895, 2.687, 21.219], [-8.891, 4.354, 22.474], [-8.891, 4.355, 24.213], [-7.446, 3.522, 24.717], [-8.892, 4.351, 19.925], [-8.885, 4.348, 18.244], [-7.445, 3.492, 17.647], [-6.002, 2.688, 21.223], [-6.002, 4.355, 22.475], [-6.002, 4.356, 24.214], [-4.557, 3.522, 24.718], [-6.005, 4.352, 19.932], [-6.005, 4.349, 18.252], [-4.544, 3.537, 17.642], [-7.445, 5.184, 21.218], [-7.444, 6.855, 22.48], [-7.446, 6.857, 24.218], [-6.0, 6.023, 24.719], [-7.437, 6.862, 19.958], [-7.428, 6.867, 18.291], [-6.006, 6.018, 17.641], [-3.108, 2.687, 21.218], [-3.113, 4.354, 22.477], [-3.112, 4.355, 24.215], [-1.668, 3.521, 24.717], [-3.101, 4.354, 19.94], [-3.091, 4.351, 18.263], [-1.635, 3.526, 17.653], [-4.556, 5.189, 21.213], [-4.558, 6.858, 22.475], [-4.557, 6.857, 24.214], [-3.112, 6.023, 24.719], [-4.561, 6.865, 19.928], [-4.562, 6.862, 18.248], [-3.118, 6.017, 17.647], [-5.998, 7.694, 21.223], [-6.0, 9.362, 22.478], [-6.001, 9.358, 24.216], [-4.556, 8.525, 24.716], [-6.003, 9.37, 19.944], [-6.011, 9.378, 18.271], [-4.573, 8.539, 17.628], [-0.675, 3.718, 15.159], [-3.614, 1.279, 15.113], [-0.008, -0.03, 15.155], [-2.909, -2.469, 15.203], [-5.056, -2.919, 12.485], [-2.167, -0.417, 12.485], [-5.779, 0.834, 12.485], [-2.889, 3.336, 12.485], [-0.722, 3.753, 9.66], [-3.612, 1.251, 9.66], [0.0, 0.0, 9.66], [-2.889, -2.502, 9.66], [-5.056, -2.919, 7.0], [-2.167, -0.417, 7.0], [-5.779, 0.834, 7.0], [-2.889, 3.336, 7.0]]}, "structure_after_dft": {"cell_A": [[-1.445, 7.507, 0.0], [-5.779, -5.004, 0.0], [0.0, 0.0, 31.719]], "symbols": ["Mo", "N", "Si", "N", "N", "Si", "N", "Mo", "N", "Si", "N", "N", "Si", "N", "Mo", "N", "Si", "N", "N", "Si", "N", "Mo", "N", "Si", "N", "N", "Si", "N", "Mo", "N", "Si", "N", "N", "Si", "N", "Mo", "N", "Si", "N", "N", "Si", "N", "Mo", "N", "Si", "N", "N", "Si", "N", "Y", "Y", "Y", "Y", "Y", "Y", "Y", "Y", "Y", "Y", "Y", "Y", "Y", "Y", "Y", "Y"], "positions_A": [[-7.451, 0.157, 21.265], [-7.455, 1.83, 22.493], [-7.452, 1.828, 24.227], [-6.007, 0.994, 24.721], [-7.456, 1.819, 20.025], [-7.462, 1.803, 18.335], [-6.013, 1.001, 17.739], [-8.901, 2.663, 21.249], [-8.896, 4.329, 22.484], [-8.896, 4.33, 24.22], [-7.452, 3.498, 24.718], [-8.896, 4.328, 19.983], [-8.89, 4.325, 18.267], [-7.453, 3.454, 17.726], [-6.008, 2.664, 21.255], [-6.005, 4.332, 22.485], [-6.007, 4.331, 24.221], [-4.563, 3.496, 24.72], [-6.01, 4.326, 19.987], [-6.016, 4.323, 18.273], [-4.549, 3.513, 17.719], [-7.45, 5.16, 21.247], [-7.448, 6.828, 22.492], [-7.451, 6.832, 24.226], [-6.006, 5.998, 24.72], [-7.447, 6.837, 20.022], [-7.432, 6.845, 18.331], [-6.012, 5.998, 17.715], [-3.114, 2.663, 21.248], [-3.121, 4.329, 22.488], [-3.119, 4.33, 24.223], [-1.674, 3.496, 24.718], [-3.105, 4.328, 20.0], [-3.091, 4.322, 18.294], [-1.631, 3.502, 17.723], [-4.562, 5.164, 21.238], [-4.562, 6.83, 22.485], [-4.562, 6.832, 24.221], [-3.118, 5.998, 24.72], [-4.565, 6.838, 19.986], [-4.567, 6.843, 18.272], [-3.122, 5.988, 17.722], [-6.003, 7.668, 21.254], [-6.004, 9.337, 22.489], [-6.007, 9.335, 24.224], [-4.562, 8.5, 24.716], [-6.009, 9.341, 20.009], [-6.02, 9.355, 18.311], [-4.584, 8.521, 17.71], [-0.716, 3.689, 15.221], [-3.577, 1.292, 15.152], [-0.056, 0.007, 15.233], [-2.928, -2.472, 15.248], [-5.056, -2.919, 12.499], [-2.167, -0.417, 12.499], [-5.779, 0.834, 12.499], [-2.889, 3.336, 12.499], [-0.722, 3.753, 9.685], [-3.612, 1.251, 9.685], [0.0, 0.0, 9.685], [-2.889, -2.502, 9.685], [-5.056, -2.919, 6.984], [-2.167, -0.417, 6.984], [-5.779, 0.834, 6.984], [-2.889, 3.336, 6.984]]}}, {"contact_thickness": "5 planes", "contact_strains": [0.0419, 0.0419], "area_A2": 50.61, "weight": 0.5, "values": {"electron_barrier_eV": -0.133, "hole_barrier_eV": 2.51, "work_function_of_slab_underside_eV": 3.186, "vacuum_level_change_on_adding_sheet_eV": 0.109, "rigid_work_of_separation_J_per_m2": 0.793, "spacing_between_outer_planes_A": 2.51}, "largest_force_eV_per_A": 0.032, "structure_from_learned_potential": {"cell_A": [[-1.445, 7.507, 0.0], [-5.779, -5.004, 0.0], [0.0, 0.0, 34.487]], "symbols": ["Mo", "N", "Si", "N", "N", "Si", "N", "Mo", "N", "Si", "N", "N", "Si", "N", "Mo", "N", "Si", "N", "N", "Si", "N", "Mo", "N", "Si", "N", "N", "Si", "N", "Mo", "N", "Si", "N", "N", "Si", "N", "Mo", "N", "Si", "N", "N", "Si", "N", "Mo", "N", "Si", "N", "N", "Si", "N", "Y", "Y", "Y", "Y", "Y", "Y", "Y", "Y", "Y", "Y", "Y", "Y", "Y", "Y", "Y", "Y", "Y", "Y", "Y", "Y"], "positions_A": [[-5.09, -2.912, 23.988], [-5.09, -1.244, 25.245], [-5.091, -1.243, 26.983], [-3.645, -2.076, 27.485], [-5.078, -1.246, 22.708], [-5.065, -1.245, 21.032], [-3.623, -2.093, 20.41], [-6.533, -0.411, 23.984], [-6.537, 1.259, 25.244], [-6.536, 1.258, 26.983], [-5.091, 0.425, 27.487], [-6.533, 1.256, 22.704], [-6.528, 1.248, 21.027], [-5.068, 0.424, 20.427], [-3.642, -0.412, 23.994], [-3.646, 1.26, 25.251], [-3.646, 1.259, 26.988], [-2.2, 0.425, 27.487], [-3.646, 1.261, 22.738], [-3.644, 1.26, 21.076], [-2.209, 0.444, 20.426], [-5.094, 2.092, 23.994], [-5.092, 3.762, 25.244], [-5.09, 3.761, 26.983], [-3.645, 2.928, 27.487], [-5.099, 3.754, 22.706], [-5.1, 3.744, 21.03], [-3.653, 2.912, 20.426], [-0.755, -0.407, 23.984], [-0.756, 1.261, 25.244], [-0.757, 1.259, 26.982], [0.689, 0.425, 27.484], [-0.758, 1.272, 22.704], [-0.762, 1.28, 21.028], [0.668, 0.417, 20.407], [-2.199, 2.097, 23.993], [-2.201, 3.764, 25.244], [-2.202, 3.762, 26.983], [-0.757, 2.927, 27.484], [-2.204, 3.764, 22.702], [-2.209, 3.765, 21.026], [-0.748, 2.954, 20.408], [-3.646, 4.595, 23.984], [-3.644, 6.263, 25.244], [-3.645, 6.263, 26.983], [-2.201, 5.43, 27.486], [-3.642, 6.269, 22.704], [-3.635, 6.275, 21.028], [-2.199, 5.432, 20.402], [-0.699, 3.809, 17.924], [-3.612, 1.252, 17.967], [-0.063, -0.018, 17.922], [-2.848, -2.559, 17.93], [-5.056, -2.919, 15.258], [-2.167, -0.417, 15.258], [-5.779, 0.834, 15.258], [-2.889, 3.336, 15.258], [-0.722, 3.753, 12.445], [-3.612, 1.251, 12.445], [0.0, 0.0, 12.445], [-2.889, -2.502, 12.445], [-5.056, -2.919, 9.659], [-2.167, -0.417, 9.659], [-5.779, 0.834, 9.659], [-2.889, 3.336, 9.659], [-0.722, 3.753, 7.0], [-3.612, 1.251, 7.0], [0.0, 0.0, 7.0], [-2.889, -2.502, 7.0]]}, "structure_after_dft": {"cell_A": [[-1.445, 7.507, 0.0], [-5.779, -5.004, 0.0], [0.0, 0.0, 34.487]], "symbols": ["Mo", "N", "Si", "N", "N", "Si", "N", "Mo", "N", "Si", "N", "N", "Si", "N", "Mo", "N", "Si", "N", "N", "Si", "N", "Mo", "N", "Si", "N", "N", "Si", "N", "Mo", "N", "Si", "N", "N", "Si", "N", "Mo", "N", "Si", "N", "N", "Si", "N", "Mo", "N", "Si", "N", "N", "Si", "N", "Y", "Y", "Y", "Y", "Y", "Y", "Y", "Y", "Y", "Y", "Y", "Y", "Y", "Y", "Y", "Y", "Y", "Y", "Y", "Y"], "positions_A": [[-5.105, -2.93, 24.0], [-5.108, -1.263, 25.238], [-5.106, -1.261, 26.973], [-3.661, -2.094, 27.468], [-5.095, -1.264, 22.751], [-5.076, -1.261, 21.047], [-3.637, -2.117, 20.468], [-6.55, -0.429, 23.995], [-6.554, 1.238, 25.237], [-6.551, 1.24, 26.973], [-5.107, 0.406, 27.472], [-6.546, 1.239, 22.747], [-6.544, 1.23, 21.041], [-5.082, 0.405, 20.479], [-3.659, -0.43, 24.012], [-3.661, 1.242, 25.247], [-3.661, 1.241, 26.98], [-2.215, 0.406, 27.471], [-3.662, 1.241, 22.787], [-3.663, 1.241, 21.101], [-2.23, 0.43, 20.48], [-5.109, 2.075, 24.01], [-5.105, 3.746, 25.238], [-5.105, 3.744, 26.973], [-3.661, 2.911, 27.471], [-5.112, 3.736, 22.748], [-5.118, 3.719, 21.043], [-3.674, 2.887, 20.477], [-0.771, -0.426, 23.995], [-0.769, 1.24, 25.238], [-0.771, 1.24, 26.973], [0.674, 0.407, 27.468], [-0.774, 1.25, 22.749], [-0.786, 1.264, 21.044], [0.643, 0.398, 20.466], [-2.215, 2.078, 24.01], [-2.216, 3.748, 25.237], [-2.216, 3.744, 26.973], [-0.772, 2.909, 27.468], [-2.22, 3.74, 22.745], [-2.229, 3.741, 21.038], [-0.761, 2.939, 20.467], [-3.662, 4.577, 23.995], [-3.656, 6.243, 25.238], [-3.66, 6.245, 26.973], [-2.216, 5.411, 27.471], [-3.662, 6.251, 22.748], [-3.655, 6.259, 21.043], [-2.218, 5.412, 20.464], [-0.676, 3.794, 17.938], [-3.616, 1.252, 18.039], [-0.063, 0.025, 17.928], [-2.876, -2.572, 17.941], [-5.056, -2.919, 15.275], [-2.167, -0.417, 15.275], [-5.779, 0.834, 15.275], [-2.889, 3.336, 15.275], [-0.722, 3.753, 12.467], [-3.612, 1.251, 12.467], [0.0, 0.0, 12.467], [-2.889, -2.502, 12.467], [-5.056, -2.919, 9.684], [-2.167, -0.417, 9.684], [-5.779, 0.834, 9.684], [-2.889, 3.336, 9.684], [-0.722, 3.753, 7.001], [-3.612, 1.251, 7.001], [0.0, 0.0, 7.001], [-2.889, -2.502, 7.001]]}}], "notes_on_the_results": {"notes": ["in the slab's own method the sheet's conduction edge lies at −0.20 eV from the Fermi level, so with 0.1 eV of smearing electrons enter that band and hold the Fermi level there; the electron barrier uses HSE06's edge with its spin–orbit shift, which lies at +0.07 eV from that one", "some of the sheet's atoms lie about a bond's length from the contact's, so mixed states may lie in its gap"]}, "run_times": ["starting structure from the learned potential PET-MAD, 2 runs (65 to 69 atoms): 49 to 54 s each on 16 vCPUs (AMD EPYC, Intel Xeon).", "r²SCAN+rVV10 relaxation in our DFT code, 2 runs (65 to 69 atoms): 520 to 558 s each on 16 vCPUs (Intel Xeon).", "r²SCAN+rVV10 single point in our DFT code (65 atoms): 98 s on 16 vCPUs (AMD EPYC).", "r²SCAN+rVV10 single points on the whole and its two parts in our DFT code, 2 runs (65 to 69 atoms): 166 to 340 s each on 16 vCPUs (AMD EPYC, Intel Xeon).", "r²SCAN+rVV10 single point in our DFT code (69 atoms): 139 s on 60 vCPUs (AMD EPYC)."]}